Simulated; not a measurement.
{"formula": "Ga3AlP4", "space_group": "P-43m", "property": "a dopant's or impurity's charge states, levels and formation energy", "of": {"defect": "H on P's site"}, "series": ["Guests on P's site in Ga3AlP4 (P-43m)", "H on P's site in different crystals"], "results": {"r²SCAN": {"method": {"name": "r²SCAN supercell at one k-point, searched from several starting structures in PBEsol, corrected for its size, and set against HSE06's band edges, with the energies of the states that are stable or nearly so from a larger supercell of 96 atoms", "program": "VASP 6.6.1 for the supercells and the alignment of the band edges, and our DFT code for the host's permittivities, gap in HSE06 and competing phases, with our own scripts for the search, the relaxations and the size correction", "known_error": "As it's run here, against 16 measured levels of s and p elements on a site (12 in Si or Ge), this method was 0.09 eV off on average, or 7% of the gap (34% at worst), where guessing mid-gap is 31% off. That passed our mark. It gave no value for 2 more. The tests of the method as it's run here weren't blind: the calculation, and our rules for which values count, were refined after results on those cases had been seen, though nothing was fitted to them. Formation energies were checked only for 8 interstitial 3d metals in Si, and were 0.43 eV (16%) from measured ones on average, and mostly too low.", "formation_energies": "They are VASP's, all lowered by 0.01 eV, which is our DFT code's difference from it on single points at a charge of 0, each with its own elements. That is because VASP's PAW files here are lighter."}, "values": {"host_band_gap_in_HSE06_eV": 2.29, "stable_charges": [2, 0, -1, -2], "transition_levels": [{"charges": "+2/0", "above_valence_band_eV": 0.87, "below_conduction_band_eV": 1.41}, {"charges": "0/-1", "above_valence_band_eV": 1.65, "below_conduction_band_eV": 0.64}, {"charges": "-1/-2", "above_valence_band_eV": 1.8, "below_conduction_band_eV": 0.49}], "formation_energy_with_fermi_level_at_valence_band_top_eV": {"+2": 1.49, "+1": 2.56, "0": 3.24, "-1": 4.88, "-2": 6.68}, "formation_energy_with_fermi_level_in_mid_gap_eV": 3.24, "growth_for_these_energies": {"favours_the_defect": "most", "chemical_potentials_from_elements_at_0_K_eV": {"H": -0.71, "P": -1.05}, "in_equilibrium_with": ["elemental Ga", "H₂ gas at 1000 K and 1 bar", "solid GaP from the Materials Project"]}, "unpaired_electrons": {"+2": 0, "0": 0, "-1": 1, "-2": 0}}, "bader_charges": {"method": "Bader's partition of r²SCAN's density in our DFT code, on VASP's structures and spins, in units of e. They are usually much smaller than formal charges.", "by_the_cell's_charge": {"+2": {"guest": -0.74, "atom_that_it_replaces": -1.24, "nearest_neighbours": [{"element": "Al", "count": 1, "mean_charge": 2.23, "in_the_perfect_crystal": 2.21}]}, "0": {"guest": -0.64, "atom_that_it_replaces": -1.24, "nearest_neighbours": [{"element": "Ga", "count": 1, "mean_charge": 0.95, "in_the_perfect_crystal": 0.92}, {"element": "Al", "count": 1, "mean_charge": 2.17, "in_the_perfect_crystal": 2.21}]}, "−1": {"guest": -0.57, "atom_that_it_replaces": -1.24, "nearest_neighbours": [{"element": "Ga", "count": 1, "mean_charge": 0.94, "in_the_perfect_crystal": 0.92}, {"element": "Al", "count": 1, "mean_charge": 1.85, "in_the_perfect_crystal": 2.21}]}, "−2": {"guest": -0.52, "atom_that_it_replaces": -1.24, "nearest_neighbours": [{"element": "Ga", "count": 1, "mean_charge": 0.93, "in_the_perfect_crystal": 0.92}]}}}, "second_code": {"method": "Our DFT code repeated the stable states in r²SCAN as single points on VASP's structures and spins, with its own PAW files and its own energies of the elements. It then searched each for a lower electronic state, with the spin free and the atoms held. The structures, the band edges, any change in a larger supercell and any hydrogen-like estimate are taken from the first calculation, so those aren't checked.", "levels_above_valence_band": {"(+2/0)": {"VASP_eV": 0.87, "dft_eV": 0.87, "difference_as_percent_of_the_gap": 0.0}, "(0/−1)": {"VASP_eV": 1.65, "dft_eV": 1.64, "difference_as_percent_of_the_gap": -0.4}, "(−1/−2)": {"VASP_eV": 1.8, "dft_eV": 1.79, "difference_as_percent_of_the_gap": -0.4}}, "formation_energy_from_the_elements_in_mid_gap": {"VASP_eV": 3.58, "dft_eV": 3.58, "difference_as_percent": -0.1}, "search_by_charge": {"+2": "It found no state more than 0.05 eV lower.", "0": "It found no state more than 0.05 eV lower.", "−1": "It found no state more than 0.05 eV lower.", "−2": "It found no state more than 0.05 eV lower."}}, "g0w0": {"method": "Our DFT code ran G₀W₀ from r²SCAN, without spin–orbit coupling, on the host's own cell, with a k-mesh of 3×3×3, and on the defect's closed shells, with the supercell's 48 sites and one k-point. A closed shell's quasiparticle gives the level with the atoms held, and our own code corrects that for the cell's size, taking its charge as a point. VASP's energy of the relaxation that follows is added where an electron leaves, and subtracted where one arrives. A level that takes several electrons at once is the mean of its steps. These levels weren't converged in the cell's size or checked against measurements, and a d or f level can depend strongly on the functional from which G₀W₀ starts.", "host's_gap_eV": 2.5, "levels": {"(+2/0)": {"r²SCAN's_level_as_percent_of_HSE06's_gap": 38, "G₀W₀'s_level_above_its_valence_band_eV": 0.98, "as_percent_of_its_gap": 39, "steps": [{"from_charge": 2, "to_charge": 1, "G₀W₀'s_level_with_the_atoms_held_eV": 1.63, "r²SCAN's_relaxation_energy_eV": 0.47, "change_in_a_larger_supercell_eV": 0.08}, {"from_charge": 0, "to_charge": 1, "G₀W₀'s_level_with_the_atoms_held_eV": -0.05, "r²SCAN's_relaxation_energy_eV": 0.79, "change_in_a_larger_supercell_eV": -0.02}]}, "(0/−1)": {"r²SCAN's_level_as_percent_of_HSE06's_gap": 72, "G₀W₀'s_level_above_its_valence_band_eV": 1.9, "as_percent_of_its_gap": 76, "steps": [{"from_charge": 0, "to_charge": -1, "G₀W₀'s_level_with_the_atoms_held_eV": 2.41, "r²SCAN's_relaxation_energy_eV": 0.37, "change_in_a_larger_supercell_eV": -0.14}]}, "(−1/−2)": {"r²SCAN's_level_as_percent_of_HSE06's_gap": 79, "G₀W₀'s_level_above_its_valence_band_eV": 1.94, "as_percent_of_its_gap": 78, "steps": [{"from_charge": -2, "to_charge": -1, "G₀W₀'s_level_with_the_atoms_held_eV": 1.54, "r²SCAN's_relaxation_energy_eV": 0.3, "change_in_a_larger_supercell_eV": 0.1}]}}}}, "HSE06": {"method": {"name": "HSE06 supercell at one k-point, with the atoms relaxed from where r²SCAN left them after a search in PBEsol, and corrected for its size, with r²SCAN's changes of energy in a larger supercell of 96 atoms", "program": "Our DFT code, after the semilocal runs in VASP 6.6.1, with our own scripts for the search, the relaxations and the size correction", "known_error": "As it's run here, against 18 measured levels of s and p elements on a site (13 in Si or Ge), this method was 0.08 eV off on average, or 9% of the gap (36% at worst), and mostly too high, where guessing mid-gap is 32% off. That passed our mark. The tests of the method as it's run here weren't blind: the calculation, and our rules for which values count, were refined after results on those cases had been seen, though nothing was fitted to them."}, "values": {"host_band_gap_eV": 2.29, "stable_charges": [2, 0, -1, -2], "transition_levels": [{"charges": "+2/0", "above_valence_band_eV": 0.91, "below_conduction_band_eV": 1.38}, {"charges": "0/-1", "above_valence_band_eV": 1.73, "below_conduction_band_eV": 0.56}, {"charges": "-1/-2", "above_valence_band_eV": 1.8, "below_conduction_band_eV": 0.49}]}}, "DD-RSH-CAM": {"method": {"name": "DD-RSH-CAM supercell at one k-point, with the atoms relaxed from where r²SCAN left them after a search in PBEsol, and corrected for its size, with r²SCAN's changes of energy in a larger supercell of 96 atoms", "program": "Our DFT code, after the semilocal runs in VASP 6.6.1, with our own scripts for the search, the relaxations and the size correction", "known_error": "As it's run here, against 16 measured levels of s and p elements on a site (13 in Si or Ge), this method was 0.10 eV off on average, or 10% of the gap (42% at worst), and mostly too high, where guessing mid-gap is 31% off. That passed our mark. It gave no value for 2 more. The tests of the method as it's run here weren't blind: the calculation, and our rules for which values count, were refined after results on those cases had been seen, though nothing was fitted to them."}, "values": {"host_band_gap_eV": 2.37, "stable_charges": [2, 0, -1, -2], "transition_levels": [{"charges": "+2/0", "above_valence_band_eV": 0.9, "below_conduction_band_eV": 1.48}, {"charges": "0/-1", "above_valence_band_eV": 1.86, "below_conduction_band_eV": 0.51}, {"charges": "-1/-2", "above_valence_band_eV": 1.91, "below_conduction_band_eV": 0.46}]}}}, "formation_energy_from_the_elements_in_mid_gap": {"about": "The guest comes from its element at 0 K, and any atom that it replaces returns to its own, so no compound limits their chemical potentials. The Fermi level is in the middle of HSE06's gap, and each method has its own lowest charge there. The elements have r²SCAN's structures and magnetic orders in each method, but for weak moments and moves worth under 0.05 eV, and any change that r²SCAN found in a larger supercell is added in each. Unless it's noted otherwise, the r²SCAN and rev-vdW-DF2 values are VASP's, shifted by our DFT code's difference from it on single points in r²SCAN. The HSE06 value comes from the same code and supercells as its levels, with no dispersion forces. The rev-vdW-DF2 value comes from single points in VASP on r²SCAN's structures and spins, at each charge within 0.5 eV of the lowest in r²SCAN. HSE06's and rev-vdW-DF2's formation energies haven't been checked against measurements.", "r²SCAN": {"program": "VASP, shifted towards our DFT code", "charge": 0, "energy_eV": 3.58}, "HSE06": {"program": "our DFT code", "charge": 0, "energy_eV": 3.56, "by_charge_with_fermi_level_at_valence_band_top_eV": {"+2": 1.75, "0": 3.56, "−1": 5.3, "−2": 7.1}}, "rev-vdW-DF2": {"program": "VASP, shifted towards our DFT code", "charge": 0, "energy_eV": 3.06}, "agreement": {"on_the_sign": "they agree", "spread_eV": 0.52, "spread_as_percent_of_the_mean_size": 15}}, "explaining_quantities": {"about": "These are for the first supercell, and the charges that came out stable, except those whose energy is only an estimate. Each functional relaxes from the last one's structure, and stops once it's predicted to gain under 8 meV more (16 in r²SCAN, after its first step), so distances may be a few hundredths of an Å off its own minimum, or still the last one's. One k-point can split bonds that should be equal, by as much as 6% for a soft centre in a narrow gap, and so a splitting of that size doesn't show a real distortion. A guest's move off its site may be false too. Orbitals are Kohn–Sham ones at the supercell's one k-point, which misses the band edges, and count from that functional's own valence-band top with no correction for the cell's charge, so they aren't transition levels. The nearest atoms needn't all be bonded.", "host_band_edges_on_r²SCAN's_structure_with_the_mean_potentials_aligned": {"r²SCAN": {"valence_band_top_eV": 0.0, "conduction_band_bottom_eV": 1.89}, "HSE06": {"conduction_band_bottom_eV": 2.03}}, "host_static_permittivity_in_r²SCAN_principal_values": [10.9, 10.9, 10.9], "r²SCAN": {"moments_and_shares": "within VASP's atomic spheres", "nearest_atoms_of_the_replaced_atom_Å": {"Ga": [2.36, 2.36, 2.36], "Al": [2.36]}, "by_charge": {"+2": {"nearest_atoms_Å": {"Al": [1.66], "Ga": [3.0, 3.04, 3.07]}, "guest_off_its_site_Å": 0.61, "largest_move_of_a_host_atom_Å": 0.42, "the_cell's_moment_μB": 0, "highest_filled_orbital": {"eV": -0.76, "percent_on_the_guest": 0}, "lowest_empty_orbital": {"eV": 1.57, "percent_on_the_guest": 2}}, "0": {"nearest_atoms_Å": {"Ga": [1.8, 3.08, 3.09], "Al": [1.84]}, "guest_off_its_site_Å": 1.25, "largest_move_of_a_host_atom_Å": 0.52, "the_cell's_moment_μB": 0, "highest_filled_orbital": {"eV": -0.16, "percent_on_the_guest": 2}, "lowest_empty_orbital": {"eV": 1.76, "percent_on_the_guest": 1}}, "-1": {"nearest_atoms_Å": {"Ga": [1.6, 2.95, 2.96], "Al": [1.92]}, "guest_off_its_site_Å": 1.22, "largest_move_of_a_host_atom_Å": 0.67, "the_cell's_moment_μB": 1, "moment_on_the_guest_μB": 0.0, "highest_filled_orbital": {"eV": 0.76, "percent_on_the_guest": 0}, "lowest_empty_orbital": {"eV": 1.37, "percent_on_the_guest": 0}}, "-2": {"nearest_atoms_Å": {"Ga": [1.56, 2.73, 2.76], "Al": [2.01]}, "guest_off_its_site_Å": 1.08, "largest_move_of_a_host_atom_Å": 0.85, "the_cell's_moment_μB": 0, "highest_filled_orbital": {"eV": 0.84, "percent_on_the_guest": 0}, "lowest_empty_orbital": {"eV": 2.16, "percent_on_the_guest": 0}}}}, "HSE06": {"moments_and_shares": "Hirshfeld's and Voronoi's, in our DFT code", "nearest_atoms_of_the_replaced_atom_Å": {"Ga": [2.36, 2.36, 2.36], "Al": [2.36]}, "by_charge": {"+2": {"nearest_atoms_Å": {"Al": [1.67], "Ga": [3.01, 3.04, 3.05]}, "guest_off_its_site_Å": 0.58, "largest_move_of_a_host_atom_Å": 0.44, "the_cell's_moment_μB": 0, "highest_filled_orbital": {"eV": -0.8, "percent_on_the_guest": 0}, "lowest_empty_orbital": {"eV": 2.04, "percent_on_the_guest": 6}}, "0": {"nearest_atoms_Å": {"Ga": [1.8, 3.03, 3.04], "Al": [1.83]}, "guest_off_its_site_Å": 1.23, "largest_move_of_a_host_atom_Å": 0.52, "the_cell's_moment_μB": 0, "highest_filled_orbital": {"eV": -0.17, "percent_on_the_guest": 5}, "lowest_empty_orbital": {"eV": 2.19, "percent_on_the_guest": 10}}, "-1": {"nearest_atoms_Å": {"Ga": [1.63, 2.92, 2.93], "Al": [1.92]}, "guest_off_its_site_Å": 1.18, "largest_move_of_a_host_atom_Å": 0.66, "the_cell's_moment_μB": 1, "moment_on_the_guest_μB": 0.01, "highest_filled_orbital": {"eV": 0.87, "percent_on_the_guest": 4}, "lowest_empty_orbital": {"eV": 1.77, "percent_on_the_guest": 4}}, "-2": {"nearest_atoms_Å": {"Ga": [1.59, 2.71, 2.73], "Al": [1.99]}, "guest_off_its_site_Å": 1.05, "largest_move_of_a_host_atom_Å": 0.85, "the_cell's_moment_μB": 0, "highest_filled_orbital": {"eV": 0.89, "percent_on_the_guest": 4}, "lowest_empty_orbital": {"eV": 2.58, "percent_on_the_guest": 2}}}}, "DD-RSH-CAM": {"moments_and_shares": "Hirshfeld's and Voronoi's, in our DFT code", "nearest_atoms_of_the_replaced_atom_Å": {"Al": [2.35], "Ga": [2.37, 2.37, 2.37]}, "by_charge": {"+2": {"nearest_atoms_Å": {"Al": [1.68], "Ga": [2.98, 3.01, 3.02]}, "guest_off_its_site_Å": 0.54, "largest_move_of_a_host_atom_Å": 0.42, "the_cell's_moment_μB": 0, "highest_filled_orbital": {"eV": -0.78, "percent_on_the_guest": 0}, "lowest_empty_orbital": {"eV": 2.15, "percent_on_the_guest": 7}}, "0": {"nearest_atoms_Å": {"Ga": [1.81, 3.01, 3.02], "Al": [1.81]}, "guest_off_its_site_Å": 1.22, "largest_move_of_a_host_atom_Å": 0.53, "the_cell's_moment_μB": 0, "highest_filled_orbital": {"eV": -0.16, "percent_on_the_guest": 5}, "lowest_empty_orbital": {"eV": 2.32, "percent_on_the_guest": 11}}, "-1": {"nearest_atoms_Å": {"Ga": [1.64, 2.9, 2.91], "Al": [1.9]}, "guest_off_its_site_Å": 1.17, "largest_move_of_a_host_atom_Å": 0.66, "the_cell's_moment_μB": 1, "moment_on_the_guest_μB": 0.02, "highest_filled_orbital": {"eV": 0.91, "percent_on_the_guest": 5}, "lowest_empty_orbital": {"eV": 1.91, "percent_on_the_guest": 5}}, "-2": {"nearest_atoms_Å": {"Ga": [1.6, 2.69, 2.72], "Al": [1.97]}, "guest_off_its_site_Å": 1.04, "largest_move_of_a_host_atom_Å": 0.85, "the_cell's_moment_μB": 0, "highest_filled_orbital": {"eV": 0.95, "percent_on_the_guest": 4}, "lowest_empty_orbital": {"eV": 2.71, "percent_on_the_guest": 2}}}}}, "structure": {"host": {"relaxed_in": "r²SCAN", "relaxed_by": "our DFT code", "cell": {"a": 5.459}, "sites": [["Ga", "3c", 0, 0.5, 0.5], ["Al", "1a", 0, 0, 0], ["P", "4e", 0.25, 0.25, 0.25]], "starting_structure": "an ordered model of a disordered alloy, made by putting other elements into a structure from the Materials Project or the Crystallography Open Database and relaxing it with the learned potential PET-OMat"}, "defect_in_r²SCAN": {"supercell_vectors_Å": [[-5.459, -5.459, 5.459], [-5.459, 5.459, 5.459], [-5.459, 0.0, -10.919]], "the_16_nearest_atoms_from_the_guest_by_charge_Å": {"+2": [["Al", -0.96, -0.97, -0.94], ["Ga", 1.94, 1.92, -1.25], ["Ga", -1.28, 1.92, 1.97], ["Ga", 1.95, -1.3, 1.98], ["P", -2.36, 0.33, -2.33], ["P", 0.34, -2.38, -2.34], ["P", -2.36, -2.37, 0.37], ["P", 0.3, 3.06, -2.38], ["P", 3.09, 0.29, -2.39], ["P", -2.42, 3.07, 0.34], ["P", -2.41, 0.29, 3.12], ["P", 3.1, -2.44, 0.34], ["P", 0.31, -2.43, 3.13], ["Ga", 1.66, -1.03, -3.74], ["Ga", -1.05, 1.66, -3.74], ["Ga", 1.67, -3.76, -0.99]], "0": [["Ga", -0.36, 1.26, 1.24], ["Al", -0.28, -1.28, -1.29], ["Ga", 2.74, -1.08, 0.91], ["Ga", 2.73, 0.94, -1.11], ["P", -1.58, -0.07, 2.71], ["P", -1.59, 2.72, -0.07], ["P", -1.54, -2.78, 0.0], ["P", -1.54, -0.01, -2.79], ["Ga", -2.92, 1.33, -1.42], ["Ga", -2.94, -1.52, 1.43], ["P", 1.26, 2.54, 2.49], ["P", 1.33, -2.58, 2.45], ["P", 1.26, 2.49, -2.59], ["P", 1.18, -2.64, -2.66], ["Al", -0.08, -1.42, 3.95], ["P", -4.24, -0.05, 0.02]], "-1": [["Ga", 1.05, -0.48, 1.11], ["Al", -1.44, 0.21, -1.25], ["Ga", -1.73, 2.27, 0.74], ["Ga", 0.73, 2.36, -1.62], ["P", 2.45, -1.7, -0.29], ["P", -0.37, -1.68, 2.53], ["P", -0.38, -1.45, -2.84], ["P", -3.0, -1.48, -0.26], ["P", 2.31, 1.09, 2.4], ["Ga", 1.0, -2.97, -1.66], ["Ga", -1.76, -2.97, 1.11], ["P", 2.32, 1.13, -2.99], ["P", -3.09, 1.13, 2.43], ["Al", 3.72, -0.3, -1.72], ["Al", -1.77, -0.27, 3.82], ["P", -0.37, -4.32, -0.27]], "-2": [["Ga", 0.98, -0.67, 1.01], ["Al", -1.45, 0.15, -1.38], ["Ga", 0.55, 1.92, -1.85], ["Ga", -1.91, 1.9, 0.6], ["P", 2.33, -1.92, -0.43], ["P", -0.47, -1.9, 2.38], ["P", 2.25, 0.85, 2.31], ["P", -0.48, -1.68, -2.98], ["P", -3.04, -1.68, -0.44], ["Ga", 0.87, -3.21, -1.78], ["Ga", -1.84, -3.2, 0.93], ["P", 2.29, 0.89, -3.19], ["P", 2.13, 3.45, -0.49], ["P", -3.23, 0.88, 2.35], ["P", -0.55, 3.44, 2.16], ["Al", 3.63, -0.55, -1.89]]}}}, "notes": {"on all the methods": ["Charges from +2 to −2 were calculated, in a supercell of 48 atoms whose images lie 9.5 Å apart. There, at one mean-value k-point, away from Γ, VASP relaxed 74 defect structures with PBEsol, and then, with r²SCAN, the best at each charge that the defect held. A relaxation stops, often at its first step in the second functional, once it is predicted to gain under 4 meV more in the first or 8 meV in the second (16 after its first step), and that gain is counted. One that runs out of steps may have up to 50 meV left. The size correction (after Kumagai and Oba) uses a static permittivity of 10.9. Of the structures in PBEsol, 44 began from random distortions, at charges of +2, +1, 0, −1 and −2, and one of these came to no usable end. Where PBEsol left other forms near the best there, the lowest few were relaxed in r²SCAN too. Last, six in PBEsol began from the best structure of a nearby charge. That stage, with its finds carried to nearby charges, lowered the first supercell's own state by 0.07 eV at +2.", "Only the nearest neighbours are listed, so longer bonds may be left out.", "Every value leaves out spin–orbit coupling, which in r²SCAN narrows the host's gap by 0.02 eV (1%).", "The host was relaxed with its symmetry kept. On a coarser k-mesh that both codes took, VASP's gap with the supercell's PAW files differs from our DFT code's in HSE06 by +0.000 eV (+0.0%), and in DD-RSH-CAM by +0.007 eV (+0.3%).", "DD-RSH-CAM's share of exact exchange comes from the electronic permittivity in r²SCAN, and wasn't made self-consistent. Fitted to the screening in the random-phase approximation on r²SCAN's bands, its inverse range is 1.25 Å⁻¹.", "The search can still miss a lower structure. In 91 settled defects of a random sample, twelve further random starting structures at each charge that they held lowered the least energy at some Fermi level by over 0.1 eV in 11, in r²SCAN's first supercell. The median of those falls was 0.4 eV (17% of the gap), and the largest 1.9 eV. Counting unstable charges too, 27 of 424 states fell by over 0.1 eV. This record's values include no such further random structures.", "At a charge of +2, the stage with random starts replaced the search's earlier state, for a gain of under 0.5 eV. That earlier state didn't go on to any larger supercell or hybrid, where it could be the lower. ", "To scale any error here, 0.1 eV is 4.4% of this crystal's gap in HSE06. The tests and other runs of ours that the methods' notes cite mostly used earlier builds of the programs."], "on r²SCAN": ["Aligned by the mean electrostatic potential, HSE06's valence-band top lies 0.26 eV below r²SCAN's, and its conduction-band bottom 0.14 eV above r²SCAN's, whose gap is 1.89 eV with the supercell's settings. Unless it is said below, a deep level stays put while those edges move, so its depth changes by that edge's shift.", "With r²SCAN, VASP also relaxed the states that are stable or nearly so in a larger supercell, of 96 atoms whose images lie 13.4 Å apart, and corrected them likewise. That changed their energies by −0.05 eV at +2, +0.03 eV at +1, +0.01 eV at 0, −0.13 eV at −1 and −0.03 eV at −2. The results include those changes, while the structures and the relaxation that follows a capture are the first cell's. Any other charge takes the change of the nearest one that was repeated. Counting from the valence-band top, the first cell alone gave (+2/0) at 0.85 eV; (0/−2) at 1.75 eV. A still larger cell might move (0/−1) by up to as much again, either way.", "The level (+2/0) takes more than one electron at once (negative U), and there the charge +1 lies 0.19 eV higher.", "At a charge of +2, it has 1 Al at 1.66 Å, where P had 3 Ga at 2.36 Å and 1 Al at 2.36 Å (of which 3 Ga are now 3.00 to 3.07 Å away), and lies 0.6 Å off the site. At a charge of 0, it has 1 Ga at 1.80 Å and 1 Al at 1.84 Å, where P had 3 Ga at 2.36 Å and 1 Al at 2.36 Å (of which 2 Ga are now 3.09 Å away), and lies 1.3 Å off the site. At a charge of −1, with one unpaired electron and 50% of the atoms' spin on two Ga, it has 1 Ga at 1.60 Å and 1 Al at 1.92 Å, where P had 3 Ga at 2.36 Å and 1 Al at 2.36 Å (of which 2 Ga are now 2.95 Å away), and lies 1.2 Å off the site. At a charge of −2, it has 1 Ga at 1.56 Å and 1 Al at 2.01 Å, where P had 3 Ga at 2.36 Å and 1 Al at 2.36 Å (of which 2 Ga are now 2.73 to 2.76 Å away), and lies 1.1 Å off the site, and one Al atom has moved 0.8 Å towards the defect's site.", "These energies put the crystal 3 meV per atom above its competing phases of other formulas, which is within the functional's error, so it is taken as level with them, which narrows the chemical potentials' range or fixes them.", "The atoms then move, by 5.5 amu^½ Å in mass-weighted distance, and give 0.47 eV to phonons, so the emission peaks at 0.74 eV. Of that relaxation, 0.05 eV is the correction for the cell's size, mostly for the ions' polarisation beyond it. The motion and its forces are only those within the cell. By the forces that set off that motion, the phonons' mean energy is 29 meV, and so the Huang–Rhys factor is 16. That makes the band 0.28 eV wide at half its height in the cold, and 0.39 eV at 300 K. The two states' parabolas cross 0.29 eV up, which is the classical barrier to capture without light. Any error in HSE06's gap passes into these energies. That isn't among the levels above, since the state at a charge of +1 misses being stable by 0.19 eV where it comes nearest. In that state, with one unpaired electron and 42% of the atoms' spin on one Ga, it has 1 Ga at 1.81 Å and 1 Al at 1.88 Å, where P had 3 Ga at 2.36 Å and 1 Al at 2.36 Å (of which 2 Ga are now 3.18 to 3.38 Å away), and lies 1.0 Å off the site. Stiff modes rule the phonons' mean energy, so the Huang–Rhys factor is a lower bound. In our tests of an earlier version of this method in GaN, emission peaks were 0.15 to 0.9 eV too low, or 4 to 26% of its gap.", "H₂ is taken as no richer than at 1000 K and 1 bar, and all else is at 0 K.", "The charge −1 is stable by only 0.08 eV, which is within this method's error, so it may not be stable at all.", "The chemical potentials rest on energies at 0 K in r²SCAN, by our DFT code, of the elements, the host and any competing phases, each relaxed within its symmetry and searched for lower magnetic states in small cells. Those phases were picked from lists of known and predicted crystals by earlier calculations and learned potentials' estimates, so one may have been missed. Unmeasured cells that seem to be only the host with a little of the guest weren't counted."], "on HSE06": ["Our DFT code then relaxed the perfect cell and five of the defect's structures in HSE06, on the same lattice. The perfect cell's atoms hardly moved. The valence-band top and the gap of 2.29 eV are HSE06's by our DFT code for the crystal's own cell, whose atoms were relaxed likewise, but on a k-mesh and with its symmetry kept. That hardly changed the gap.", "At each structure's end our DFT code searched for a lower electronic state, with the net spin free. The atoms were held in that search, so it can miss a state that is lower only once they have moved. For the states that count it found none more than 0.03 eV lower.", "With r²SCAN, VASP also relaxed the states that are stable or nearly so in a larger supercell, of 96 atoms whose images lie 13.4 Å apart, and corrected them likewise. That changed their energies by −0.05 eV at +2, +0.03 eV at +1, +0.01 eV at 0, −0.13 eV at −1 and −0.03 eV at −2. HSE06 wasn't run in that cell, and its energies at those charges are given the same changes. A still larger cell might move a level by up to as much again, either way. Any other charge takes the change of the nearest one that was repeated.", "As the Fermi level rises through the gap, the defect's charge goes from +2 to 0, then −1, then −2. (+2/0) lies 0.91 eV above the valence-band top and 1.38 eV below the conduction-band bottom. It takes more than one electron at once (negative U), and there the charge +1 lies 0.25 eV higher. (0/−1) lies 1.73 eV above the valence-band top and 0.56 eV below the conduction-band bottom. (−1/−2) lies 1.80 eV above the valence-band top and 0.49 eV below the conduction-band bottom.", "Counting from the valence-band top, the study from r²SCAN's energies, in the same gap, has (+2/0) at 0.87 eV; (0/−1) at 1.65 eV; (−1/−2) at 1.80 eV.", "At a charge of +2, it has 1 Al at 1.67 Å, where P had 3 Ga at 2.36 Å and 1 Al at 2.36 Å (of which 3 Ga are now 3.01 to 3.05 Å away), and lies 0.6 Å off the site. At a charge of 0, it has 1 Ga at 1.80 Å and 1 Al at 1.83 Å, where P had 3 Ga at 2.36 Å and 1 Al at 2.36 Å (of which 2 Ga are now 3.03 Å away), and lies 1.2 Å off the site. At a charge of −1, with one unpaired electron and 39% of the atoms' spin on two Ga, it has 1 Ga at 1.63 Å and 1 Al at 1.92 Å, where P had 3 Ga at 2.36 Å and 1 Al at 2.36 Å (of which 2 Ga are now 2.92 Å away), and lies 1.2 Å off the site. At a charge of −2, it has 1 Ga at 1.59 Å and 1 Al at 1.99 Å, where P had 3 Ga at 2.36 Å and 1 Al at 2.36 Å (of which 2 Ga are now 2.72 Å away), and lies 1.1 Å off the site, and one Al atom has moved 0.9 Å towards the defect's site.", "The defect's own relaxation in HSE06 gained 0.01 eV at +2, 0.01 eV at +1, 0.01 eV at 0, 0.01 eV at −1 and 0.02 eV at −2.", "The following capture's numbers are only for information, and aren't settled, since one of its two states isn't counted as stable. At a charge of +1 the defect can capture a hole from the valence-band top, which frees 1.16 eV. The atoms then move, by 6.0 amu^½ Å in mass-weighted distance, and give 0.72 eV to phonons, so the emission peaks at 0.43 eV. Of that relaxation, 0.06 eV is the correction for the cell's size, mostly for the ions' polarisation beyond it. The motion and its forces are only those within the cell. By the forces that set off that motion, the phonons' mean energy is 35 meV, and so the Huang–Rhys factor is 21. That makes the band 0.37 eV wide at half its height in the cold, and 0.49 eV at 300 K. The two states' parabolas cross 0.07 eV up, which is the classical barrier to capture without light. Any error in HSE06's gap passes into these energies. This capture is at the level (+2/+1), 1.16 eV above the valence-band top and 1.13 eV below the conduction-band bottom. That isn't among the levels above, since the state at a charge of +1 misses being stable by 0.25 eV where it comes nearest. In that state, with one unpaired electron and 36% of the atoms' spin on one Ga, it has 1 Ga at 1.82 Å and 1 Al at 1.87 Å, where P had 3 Ga at 2.36 Å and 1 Al at 2.36 Å (of which 2 Ga are now 3.13 to 3.38 Å away), and lies 1.0 Å off the site.", "The charge −1 is stable by only 0.04 eV, which is within this method's error, so it may not be stable at all."], "on DD-RSH-CAM": ["Our DFT code then relaxed the perfect cell and five of the defect's structures in DD-RSH-CAM, on the same lattice. The perfect cell's atoms moved by up to 0.01 Å, which gained 0.01 eV, and the defect's structures were given the same moves beforehand. The valence-band top and the gap of 2.38 eV are DD-RSH-CAM's by our DFT code for the crystal's own cell, whose atoms were relaxed likewise, but on a k-mesh and with its symmetry kept. That widened the gap by 0.01 eV. DD-RSH-CAM's share of exact exchange falls from 100% at short range to 11% at long range, which is the inverse of the crystal's electronic permittivity, and is half way between at 0.4 Å.", "At each structure's end our DFT code searched for a lower electronic state, with the net spin free. The atoms were held in that search, so it can miss a state that is lower only once they have moved. For the states that count it found none more than 0.03 eV lower.", "With r²SCAN, VASP also relaxed the states that are stable or nearly so in a larger supercell, of 96 atoms whose images lie 13.4 Å apart, and corrected them likewise. That changed their energies by −0.05 eV at +2, +0.03 eV at +1, +0.01 eV at 0, −0.13 eV at −1 and −0.03 eV at −2. DD-RSH-CAM wasn't run in that cell, and its energies at those charges are given the same changes. A still larger cell might move a level by up to as much again, either way. Any other charge takes the change of the nearest one that was repeated.", "As the Fermi level rises through the gap, the defect's charge goes from +2 to 0, then −1, then −2. (+2/0) lies 0.90 eV above the valence-band top and 1.48 eV below the conduction-band bottom. It takes more than one electron at once (negative U), and there the charge +1 lies 0.26 eV higher. (0/−1) lies 1.86 eV above the valence-band top and 0.51 eV below the conduction-band bottom. (−1/−2) lies 1.91 eV above the valence-band top and 0.46 eV below the conduction-band bottom.", "Counting from the valence-band top, the study from r²SCAN's energies, in HSE06's gap of 2.3 eV, has (+2/0) at 0.87 eV; (0/−1) at 1.65 eV; (−1/−2) at 1.80 eV. That puts (+2/0) 1.41 eV, (0/−1) 0.64 eV and (−1/−2) 0.49 eV below HSE06's conduction-band bottom.", "At a charge of +2, it has 1 Al at 1.68 Å, where P had 1 Al at 2.35 Å and 3 Ga at 2.37 Å (of which 3 Ga are now 2.98 to 3.02 Å away), and lies 0.5 Å off the site. At a charge of 0, it has 1 Ga at 1.81 Å and 1 Al at 1.81 Å, where P had 1 Al at 2.35 Å and 3 Ga at 2.37 Å (of which 2 Ga are now 3.01 Å away), and lies 1.2 Å off the site. At a charge of −1, with one unpaired electron and 38% of the atoms' spin on two Ga, it has 1 Ga at 1.64 Å and 1 Al at 1.90 Å, where P had 1 Al at 2.35 Å and 3 Ga at 2.37 Å (of which 2 Ga are now 2.90 Å away), and lies 1.2 Å off the site. At a charge of −2, it has 1 Ga at 1.60 Å and 1 Al at 1.97 Å, where P had 1 Al at 2.35 Å and 3 Ga at 2.37 Å (of which 2 Ga are now 2.71 Å away), and lies 1.0 Å off the site, and one Al atom has moved 0.8 Å towards the defect's site.", "The defect's own relaxation in DD-RSH-CAM gained 0.01 eV at +2, 0.01 eV at +1, 0.02 eV at 0, 0.01 eV at −1 and 0.02 eV at −2.", "The following capture's numbers are only for information, and aren't settled, since one of its two states isn't counted as stable. At a charge of +2 the defect can capture an electron from the conduction-band bottom, which frees 1.21 eV. Its luminescence isn't settled, since a carrier has a wide orbital, which in so small a cell gains too much by exchange with itself, so these numbers are only for information. The atoms then move, by 6.1 amu^½ Å in mass-weighted distance, and give 0.50 eV to phonons, so the emission peaks at 0.72 eV. Of that relaxation, 0.05 eV is the correction for the cell's size, mostly for the ions' polarisation beyond it. The motion and its forces are only those within the cell. By the forces that set off that motion, the phonons' mean energy is 41 meV, and so the Huang–Rhys factor is 12. That makes the band 0.34 eV wide at half its height in the cold, and 0.41 eV at 300 K. The two states' parabolas cross 0.26 eV up, which is the classical barrier to capture without light. Any error in DD-RSH-CAM's gap passes into these energies. This capture is at the level (+2/+1), 1.16 eV above the valence-band top and 1.21 eV below the conduction-band bottom. That isn't among the levels above, since the state at a charge of +1 misses being stable by 0.26 eV where it comes nearest. In that state, with one unpaired electron and 34% of the atoms' spin on one Ga, it has 1 Ga at 1.82 Å and 1 Al at 1.85 Å, where P had 1 Al at 2.35 Å and 3 Ga at 2.37 Å (of which 2 Ga are now 3.10 to 3.33 Å away), and lies 1.0 Å off the site.", "The charge −1 is stable by only 0.02 eV, which is within this method's error, so it may not be stable at all."]}, "run_times": ["HSE06 single point, with a search for lower states, in our DFT code, 2 runs (48 atoms): 51 to 462 s each on 8 vCPUs (AMD EPYC, Intel Xeon).", "HSE06 relaxation, with a search for lower states, in our DFT code, 6 runs (48 atoms): 107 to 663 s each on 8 vCPUs (AMD EPYC, Intel Xeon).", "HSE06 band edges of the host in our DFT code, 2 runs (8 atoms): 18 to 38 s each on 16 vCPUs (Intel Xeon).", "HSE06 relaxation of the host's own cell in our DFT code (8 atoms): 9 s on 8 vCPUs (AMD EPYC).", "DD-RSH-CAM single point, with a search for lower states, in our DFT code, 2 runs (48 atoms): 211 to 1,025 s each on 8 vCPUs (AMD EPYC, Intel Xeon).", "DD-RSH-CAM relaxation, with a search for lower states, in our DFT code, 6 runs (48 atoms): 181 to 1,167 s each on 8 vCPUs (AMD EPYC, Intel Xeon).", "DD-RSH-CAM band edges of the host in our DFT code, 2 runs (8 atoms): 51 to 54 s each on 16 vCPUs (Intel Xeon).", "DD-RSH-CAM relaxation of the host's own cell in our DFT code (8 atoms): 35 s on 8 vCPUs (Intel Xeon).", "HSE06 single point of a reference in our DFT code, 2 runs (2 to 4 atoms): 5 to 54 s each on 8 vCPUs (AMD EPYC, Intel Xeon).", "r²SCAN single point, with a search for lower states, in our DFT code, 5 runs (48 atoms): 33 to 133 s each on 8 vCPUs (AMD EPYC, Intel Xeon).", "r²SCAN single point of a reference in our DFT code, 2 runs (2 to 4 atoms): 4 s each on 8 vCPUs (AMD EPYC).", "G₀W₀ of the host in our DFT code (8 atoms): 12 s on 16 vCPUs (Intel Xeon).", "G₀W₀ of a doped supercell in our DFT code, 3 runs (48 atoms): 31 to 133 s each on 16 vCPUs (AMD EPYC, Intel Xeon)."]}